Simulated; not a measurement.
{"material": "amorphous SiO₂/largely crystalline HfO₂ with an oxide layer of 50% Al and 50% P", "family": "dipole layers between amorphous silica and largely crystalline hafnia", "design": {"dopant": "P", "codopant": "Al", "share": 50}, "added_cations_1e14_per_cm2": {"Al": 3.63, "P": 3.63}, "method": "Learned potentials made this structure. NEP89 quenched the two films, and PET-MAD relaxed them, and then, with every mass set to 25 u, melted the middle of the stack at 5000 K, held it at 3200 K for 4.5 ps, cooled it to 1400 K in 9 ps and then to 100 K, and relaxed it. r²SCAN at 500 eV (PAW, Γ point, dipole correction) then relaxed it for up to 12 steps, towards 0.12 eV/Å. Atoms tagged 0 stayed where the potentials put them, and those tagged 2 moved as one body. The undoped stacks' and crystalline oxides' values were calculated beforehand in the DFT code, with the same PAW files. A threshold shift is the vacuum step of a blank, which is the same stack with a layer of HfO₂, less this stack's. In trials with P alone, no chain of bonds joined the silica to the hafnia in 3 of 16 cells. The shift of such a cell is that of two separate faces with the oxide between them, and not of a bonded gate stack.", "check_against_measurements": "This method missed its check: for six elements, differences between mean shifts were 0.32 V off, where 0.25 was allowed and predicting no change gives 0.44. That supports a large change's direction, and not its size. The other quantities are unchecked. Measured with Al alone, in other stacks: +40 mV for each 10¹⁴/cm² (Suarez-Segovia et al., IEEE Electron Device Letters), and +0.12 V for 0.56 nm of its oxide (Zheng et al., IEEE Transactions on Electron Devices, 2022). No measured shift was compared for P.", "limits": "There is no silicon channel, gate metal or fixed charge, and the layer was put at the interface by hand. The potentials have no explicit long-range electrostatics. PET-MAD's energies favour large dipoles more than r²SCAN's do, so it probably exaggerates differences between layers. The slab's free faces can set its gap. The melt's height is fixed by an assumed volume for each oxide, which the added thickness mostly repeats.", "note": "This is one small glass. Its step scatters from glass to glass by 0.6 to 1.2 V, depending on the layer, so only the mean of many is a prediction. A state's shares are as the DFT code divides it among the atoms, and another division would give other shares.", "zero_of_the_shifts": "The blank only adds HfO₂ to HfO₂, which should shift nothing, yet its vacuum step lies 0.26 ± 0.05 V from that of the stack with no layer, for an unknown cause. So the zero of these shifts is unsure by about that much, and those from the blank were mostly more negative than the measured ones. This layer's mean shift is negative from the blank and positive from the stack with no layer, so the calculation doesn't show which way it moves a threshold.", "threshold_shift_of_all_cells_V": {"mean": -0.025, "standard_error": 0.11, "cells": 124, "mean_from_the_stack_with_no_layer": 0.246}, "r2SCAN": {"vacuum_step_hafnia_less_silica_eV": 0.046, "slab_gap_eV": 3.681, "highest_filled_state_shares": {"O": 0.95, "Si": 0.0, "Hf": 0.05, "P": 0.0, "Al": 0.0}, "lowest_empty_state_shares": {"O": 0.66, "Si": 0.19, "Hf": 0.11, "P": 0.01, "Al": 0.03}, "threshold_shift_V": -1.691, "largest_force_left_eV_per_angstrom": 0.117, "dopants": {"Al": {"effective_coordination_number": 3.65, "oxygen_bond_angstrom": 1.75, "share_of_its_oxygens_on_Si": 0.38, "share_of_its_oxygens_on_Hf": 0.23}, "P": {"effective_coordination_number": 3.91, "oxygen_bond_angstrom": 1.533, "share_of_its_oxygens_on_Si": 0.13, "share_of_its_oxygens_on_Hf": 0.53}}, "Si_O_Si_bridges": 43, "oxygens_on_one_Si": 10, "O_O_bonds": 0}, "structure_from_the_learned_potentials": {"cell_angstrom": [10.5, 10.5, 29.0], "elements": "O O O O O O Si Si Si O O O Si O Si Si Si Si O O O O O Si O O O Si O O Si O O O Si O O O Si O O Si O O O O O Si Si O Si O O O O O Si O O Si O Si O Si Si Si O O Si O O O O Hf Hf O Hf Hf O O Hf O O O Hf O O O O O O O Hf O Hf O O O O O Hf Hf O O O Hf Hf Hf O Hf O Hf O O O Hf O Hf O O O O O Hf O O O O O Hf O O Hf O Hf O O O Hf O O Hf Hf O P O P O O O Al O P O O O O P O O O O Al O O O Al Al", "tags": "110011000000110100011000011101011011011011000001000010111000010101010111122221121222212121222121212221222112111121121212212111122212111111112212111111111111111111111111", "positions_angstrom": [[1.2, 5.683, 17.797], [1.78, 3.124, 11.482], [2.245, 6.961, 5.9], [9.739, 0.756, 5.113], [0.371, 1.169, 10.776], [7.202, 9.808, 9.765], [4.377, 3.445, 6.681], [8.325, 4.834, 6.462], [2.793, 5.748, 6.828], [3.972, 4.904, 6.049], [1.731, 2.239, 8.751], [9.006, 8.667, 5.441], [4.898, 1.594, 11.75], [2.527, 7.565, 13.349], [6.05, 4.673, 8.689], [7.927, 10.411, 11.05], [5.438, 9.182, 6.517], [8.047, 7.608, 6.238], [8.058, 1.578, 6.884], [4.261, 2.982, 11.221], [3.753, 7.199, 10.955], [2.16, 9.079, 7.65], [0.265, 2.458, 6.69], [9.608, 6.411, 8.472], [4.755, 3.789, 8.241], [6.798, 3.692, 9.787], [8.364, 5.78, 13.698], [0.352, 10.096, 11.13], [3.973, 8.956, 5.842], [8.393, 4.003, 11.7], [6.451, 1.424, 6.762], [8.074, 1.503, 10.771], [3.284, 5.082, 12.752], [10.213, 9.863, 7.32], [9.631, 4.77, 10.994], [10.351, 3.692, 10.021], [1.187, 9.284, 5.243], [5.503, 5.98, 9.456], [3.088, 4.033, 11.435], [9.506, 5.06, 7.574], [9.319, 6.034, 10.027], [2.414, 6.464, 17.067], [5.422, 9.258, 8.161], [1.712, 4.614, 7.3], [3.032, 2.526, 6.567], [6.487, 8.022, 6.111], [5.645, 2.652, 6.05], [3.894, 6.238, 9.635], [9.346, 2.083, 6.024], [3.34, 6.514, 8.141], [2.411, 8.58, 6.115], [6.914, 4.845, 7.308], [6.98, 10.017, 12.353], [8.411, 7.38, 7.847], [0.818, 9.362, 9.788], [9.296, 9.68, 11.326], [0.968, 2.52, 10.196], [0.404, 7.352, 8.244], [8.251, 6.157, 5.524], [1.647, 2.975, 7.322], [6.047, 0.08, 5.958], [3.672, 6.855, 12.561], [5.942, 1.275, 8.295], [7.372, 2.926, 11.092], [10.173, 9.781, 5.699], [5.828, 10.445, 9.192], [8.738, 3.546, 5.54], [5.06, 0.543, 10.511], [0.667, 8.96, 8.264], [3.012, 4.967, 10.139], [1.126, 9.662, 12.42], [6.329, 2.401, 12.307], [5.429, 4.488, 14.378], [2.138, 4.441, 22.354], [9.135, 4.435, 22.361], [0.386, 0.3, 22.063], [0.391, 7.024, 23.456], [0.54, 5.781, 19.667], [7.21, 1.287, 18.394], [7.389, 5.55, 22.076], [9.547, 3.387, 15.974], [7.389, 0.301, 22.07], [5.64, 5.881, 23.887], [0.37, 3.021, 21.872], [3.887, 1.772, 23.456], [9.344, 6.9, 19.447], [2.136, 0.632, 23.873], [6.116, 6.821, 19.44], [5.635, 3.069, 23.84], [2.186, 9.754, 20.267], [2.146, 8.324, 23.819], [3.905, 8.274, 21.867], [0.382, 1.773, 23.455], [1.906, 7.146, 20.023], [3.896, 7.026, 23.455], [3.15, 5.831, 15.762], [9.142, 8.322, 23.833], [8.853, 9.779, 16.423], [2.142, 5.885, 23.879], [2.13, 3.071, 23.822], [5.641, 9.686, 22.351], [0.75, 0.734, 19.883], [9.138, 0.626, 23.88], [3.891, 0.301, 22.061], [5.646, 8.323, 23.83], [5.554, 0.024, 18.681], [8.782, 0.0, 18.378], [5.641, 4.436, 22.363], [10.431, 5.359, 12.305], [3.631, 3.11, 19.651], [2.17, 4.477, 20.284], [7.763, 7.91, 19.839], [5.633, 0.626, 23.878], [2.072, 1.978, 19.505], [3.834, 9.517, 18.08], [7.385, 1.772, 23.463], [0.453, 10.407, 18.077], [9.137, 9.686, 22.353], [6.386, 6.172, 16.406], [9.144, 5.879, 23.884], [3.895, 3.022, 21.874], [6.083, 9.978, 14.65], [3.893, 5.548, 22.071], [2.24, 9.891, 16.833], [1.893, 7.946, 16.74], [5.315, 1.828, 15.306], [5.774, 4.065, 19.337], [9.129, 3.07, 23.838], [7.383, 3.019, 21.877], [2.139, 9.69, 22.347], [9.069, 9.617, 20.182], [0.388, 5.547, 22.07], [3.464, 8.248, 19.775], [4.761, 1.506, 19.567], [7.984, 3.107, 19.378], [9.23, 4.382, 20.245], [8.536, 3.745, 17.604], [3.704, 6.627, 18.173], [5.47, 5.658, 18.101], [5.451, 9.381, 20.26], [0.385, 8.272, 21.87], [7.394, 7.026, 23.462], [6.572, 6.287, 14.473], [7.395, 8.271, 21.872], [9.629, 10.425, 15.314], [3.403, 3.652, 17.608], [9.892, 5.856, 13.719], [7.24, 9.168, 18.351], [2.859, 3.223, 15.146], [0.454, 9.689, 15.033], [3.654, 4.665, 14.605], [7.526, 8.11, 14.012], [2.457, 2.881, 16.613], [10.381, 4.896, 14.797], [0.98, 3.208, 16.785], [7.944, 3.223, 14.844], [9.449, 1.672, 19.503], [7.252, 9.564, 13.822], [4.19, 0.889, 12.946], [5.093, 6.921, 13.29], [9.916, 1.387, 15.561], [3.255, 9.94, 15.176], [6.301, 2.933, 14.502], [10.399, 7.272, 13.899], [2.689, 1.405, 16.848], [8.634, 10.359, 14.057], [1.163, 8.553, 13.738], [4.532, 0.452, 14.601]]}, "structure_after_r2SCAN": {"cell_angstrom": [10.5, 10.5, 29.0], "elements": "O O O O O O Si Si Si O O O Si O Si Si Si Si O O O O O Si O O O Si O O Si O O O Si O O O Si O O Si O O O O O Si Si O Si O O O O O Si O O Si O Si O Si Si Si O O Si O O O O Hf Hf O Hf Hf O O Hf O O O Hf O O O O O O O Hf O Hf O O O O O Hf Hf O O O Hf Hf Hf O Hf O Hf O O O Hf O Hf O O O O O Hf O O O O O Hf O O Hf O Hf O O O Hf O O Hf Hf O P O P O O O Al O P O O O O P O O O O Al O O O Al Al", "tags": "110011000000110100011000011101011011011011000001000010111000010101010111122221121222212121222121212221222112111121121212212111122212111111112212111111111111111111111111", "positions_angstrom": [[1.48, 5.788, 17.571], [1.908, 3.12, 11.48], [2.245, 6.961, 5.9], [9.739, 0.756, 5.113], [0.395, 1.228, 10.786], [7.25, 9.818, 9.727], [4.377, 3.445, 6.681], [8.325, 4.834, 6.462], [2.793, 5.748, 6.828], [3.972, 4.904, 6.049], [1.731, 2.239, 8.751], [9.006, 8.667, 5.441], [4.985, 1.668, 11.697], [2.682, 7.634, 13.293], [6.05, 4.673, 8.689], [7.993, 10.446, 10.998], [5.438, 9.182, 6.517], [8.047, 7.608, 6.238], [8.058, 1.578, 6.884], [4.387, 3.066, 11.138], [3.792, 7.278, 10.874], [2.16, 9.079, 7.65], [0.265, 2.458, 6.69], [9.608, 6.411, 8.472], [4.755, 3.789, 8.241], [6.862, 3.733, 9.762], [8.533, 5.94, 13.494], [0.415, 10.148, 11.113], [3.973, 8.956, 5.842], [8.523, 3.997, 11.661], [6.451, 1.424, 6.762], [8.134, 1.531, 10.662], [3.426, 5.163, 12.658], [10.213, 9.863, 7.32], [9.736, 4.821, 10.987], [10.491, 3.777, 10.009], [1.187, 9.284, 5.243], [5.52, 5.99, 9.434], [3.182, 4.076, 11.399], [9.506, 5.06, 7.574], [9.324, 6.058, 10.023], [2.674, 6.593, 16.851], [5.422, 9.258, 8.161], [1.712, 4.614, 7.3], [3.032, 2.526, 6.567], [6.487, 8.022, 6.111], [5.645, 2.652, 6.05], [3.916, 6.267, 9.616], [9.346, 2.083, 6.024], [3.34, 6.514, 8.141], [2.411, 8.58, 6.115], [6.914, 4.845, 7.308], [7.044, 10.112, 12.306], [8.411, 7.38, 7.847], [0.839, 9.415, 9.757], [9.361, 9.724, 11.302], [1.041, 2.556, 10.216], [0.404, 7.352, 8.244], [8.251, 6.157, 5.524], [1.647, 2.975, 7.322], [6.047, 0.08, 5.958], [3.803, 6.937, 12.48], [5.942, 1.275, 8.295], [7.478, 2.957, 11.04], [10.173, 9.781, 5.699], [5.857, 10.441, 9.19], [8.738, 3.546, 5.54], [5.111, 0.561, 10.502], [0.667, 8.96, 8.264], [3.035, 4.997, 10.103], [1.277, 9.727, 12.337], [6.438, 2.443, 12.25], [5.63, 4.563, 14.15], [2.415, 4.509, 22.111], [9.412, 4.502, 22.117], [0.663, 0.367, 21.819], [0.668, 7.092, 23.212], [0.824, 5.861, 19.45], [7.461, 1.371, 18.196], [7.666, 5.618, 21.832], [9.698, 3.508, 15.851], [7.666, 0.369, 21.826], [5.917, 5.948, 23.643], [0.647, 3.089, 21.628], [4.164, 1.839, 23.212], [9.617, 6.97, 19.197], [2.413, 0.699, 23.629], [6.399, 6.888, 19.197], [5.912, 3.137, 23.596], [2.448, 9.843, 20.019], [2.423, 8.392, 23.575], [4.182, 8.341, 21.624], [0.659, 1.84, 23.211], [2.184, 7.223, 19.809], [4.173, 7.094, 23.212], [3.463, 5.95, 15.582], [9.419, 8.389, 23.589], [9.041, 9.767, 16.253], [2.419, 5.952, 23.635], [2.406, 3.139, 23.578], [5.918, 9.754, 22.108], [1.001, 0.83, 19.683], [9.415, 0.694, 23.637], [4.168, 0.369, 21.817], [5.923, 8.39, 23.587], [5.811, 0.09, 18.435], [9.027, 0.088, 18.175], [5.918, 4.503, 22.12], [10.604, 5.432, 12.232], [3.892, 3.174, 19.435], [2.434, 4.544, 20.039], [8.047, 7.974, 19.606], [5.91, 0.694, 23.635], [2.326, 2.04, 19.234], [4.076, 9.609, 17.838], [7.662, 1.84, 23.219], [0.684, 10.508, 17.865], [9.414, 9.753, 22.11], [6.608, 6.207, 16.215], [9.421, 5.947, 23.641], [4.172, 3.09, 21.631], [6.236, 10.138, 14.626], [4.17, 5.616, 21.827], [2.445, 9.988, 16.684], [2.097, 8.044, 16.459], [5.477, 1.982, 15.187], [5.934, 4.164, 19.193], [9.406, 3.137, 23.595], [7.66, 3.087, 21.634], [2.416, 9.758, 22.104], [9.34, 9.69, 19.952], [0.664, 5.615, 21.826], [3.729, 8.342, 19.556], [5.01, 1.569, 19.306], [8.222, 3.157, 19.24], [9.5, 4.449, 20.01], [8.685, 3.867, 17.445], [3.961, 6.786, 17.947], [5.68, 5.728, 17.914], [5.704, 9.458, 20.015], [0.662, 8.34, 21.626], [7.67, 7.094, 23.218], [6.744, 6.364, 14.306], [7.672, 8.338, 21.629], [9.779, 10.52, 15.191], [3.601, 3.733, 17.378], [10.056, 6.01, 13.621], [7.502, 9.246, 18.145], [2.974, 3.356, 14.933], [0.631, 9.872, 14.879], [3.883, 4.739, 14.462], [7.636, 8.233, 13.96], [2.623, 2.985, 16.409], [10.504, 5.079, 14.731], [1.146, 3.295, 16.615], [8.136, 3.353, 14.651], [9.696, 1.76, 19.306], [7.372, 9.687, 13.775], [4.253, 1.029, 12.904], [5.26, 7.008, 13.117], [9.98, 1.481, 15.516], [3.401, 9.996, 14.984], [6.496, 3.023, 14.338], [10.565, 7.423, 13.766], [2.874, 1.5, 16.568], [8.765, 10.479, 13.939], [1.382, 8.68, 13.708], [4.655, 0.598, 14.542]]}, "run_times": ["melt and quench of 2 cells with the learned potential PET-MAD, 64 runs (168 atoms): 2,604 to 7,128 s each on 4 vCPUs (AMD EPYC, Intel Xeon).", "r²SCAN relaxation, 127 runs (168 atoms): 114 to 1,436 s each on 16 vCPUs (AMD EPYC, Intel Xeon).", "HSE06 single point, 4 runs (168 atoms): 409 to 771 s each on 16 vCPUs (AMD EPYC, Intel Xeon)."]}